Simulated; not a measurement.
{"formula": "SnGe3Te4", "space_group": "Pmn2_1", "property": "orbital make-up of the electronic states", "method": {"name": "r²SCAN+rVV10, with Löwdin's projections of the states", "program": "our DFT code", "known_error": "In our tests on 61 crystals, our DFT code and VASP agreed within 0.05 eV on a centre and 1 point on a share nine times in ten, but another choice of orbitals often changes a share by 10 to 60% of itself, and typically moves a centre by 0.1 eV, or by 0.3 for an early metal's d and 0.7 for a metal's p."}, "notes": ["Our DFT code projects the states on free atoms' orbitals, made orthogonal by Löwdin's method, and our own script averages over energy, so counts and shares are approximate.", "A shell's centre is the mean energy of the middle 80% of its filled states, over all its element's atoms, and its marks are the means around their 10% and 90% points. Its count includes its share of the bonds, so a formally empty shell has one too.", "Energies are from the valence-band top, and states are counted down to −17 eV. A shell may have gaps between its marks, so its centre is a mean and needn't be a level. Weight in a distant band can pull a mark far out, and the centre too.", "The shares of the highest filled and the lowest empty state are means over any states that are degenerate with them. Those within 0.3 eV can differ, since a flatter band nearby can outweigh that state.", "The rest of the states lies in shells that aren't named, such as most elements' outer s, or in no orbital, as between the atoms.", "These states are calculated without spin–orbit coupling, which would split Sn 5p and Te 5p.", "The remaining notes are on the crystal's structure and ground state.", "Without spin–orbit coupling, a narrow gap in r²SCAN+rVV10 of a compound of Sb, Te, Hg or Tl can be too wide as well as too narrow."], "values": {"filled_shells": {"Sn 5s": {"electrons_per_atom": 1.8, "centre_eV": -6.31, "lower_mark_eV": -10.0, "upper_mark_eV": -0.8}, "Sn 5p": {"electrons_per_atom": 2.0, "centre_eV": null, "lower_mark_eV": null, "upper_mark_eV": -1.2}, "Ge 4s": {"electrons_per_atom": 1.9, "centre_eV": -7.59, "lower_mark_eV": -11.1, "upper_mark_eV": -1.6}, "Ge 4p": {"electrons_per_atom": 2.2, "centre_eV": null, "lower_mark_eV": null, "upper_mark_eV": -1.4}, "Te 5s": {"electrons_per_atom": 1.8, "centre_eV": -11.55, "lower_mark_eV": -12.8, "upper_mark_eV": -6.8}, "Te 5p": {"electrons_per_atom": 4.1, "centre_eV": -3.16, "lower_mark_eV": -7.1, "upper_mark_eV": -1.0}}, "shares_within_0.3_eV_of_the_valence_band_top_percent": {"Te 5p": 47, "Ge 4p": 17, "Sn 5s": 16, "Ge 4s": 8, "Sn 5p": 7, "Te 5s": 2, "the rest": 3}, "shares_within_0.3_eV_of_the_conduction_band_bottom_percent": {"Ge 4p": 67, "Sn 5p": 12, "Te 5p": 8, "Te 5s": 8, "Ge 4s": 1, "the rest": 4}, "shares_of_the_highest_filled_state_percent": {"Ge 4p": 40, "Te 5p": 26, "Sn 5s": 16, "Te 5s": 8, "Ge 4s": 5, "Sn 5p": 3, "the rest": 3}, "shares_of_the_lowest_empty_state_percent": {"Ge 4p": 66, "Sn 5p": 14, "Te 5p": 10, "Te 5s": 3, "Ge 4s": 2, "Sn 5s": 1, "the rest": 4}}, "structure": {"cell": {"a": 12.126, "b": 6.128, "c": 6.145}, "sites": [["Sn", "2a", 0, 0.2387, 0], ["Ge", "2a", 0, 0.7777, 0.4872], ["Ge", "4b", 0.2495, 0.2838, 0.4846], ["Te", "2a", 0, 0.2435, 0.5167], ["Te", "2a", 0, 0.7458, 0.033], ["Te", "4b", 0.2435, 0.7411, 0.5326]], "relaxed_in": "r²SCAN+rVV10", "starting_structure": "a calculated one from the Alexandria database"}, "ground_state": {"method": "r²SCAN+rVV10", "program": "our DFT code", "energy_above_hull_meV_per_atom": 41, "magnetic_order": "none"}, "notes_on_the_results": {"notes": ["Part of Sn 5p lies far down, among the s bands, which pull its lower mark down to −11.5 eV, and can pull its centre too, which comes out at −4.20 eV, so neither is given as a value.", "Part of Ge 4p lies far down, among the s bands, which pull its lower mark down to −10.2 eV, and can pull its centre too, which comes out at −3.78 eV, so neither is given as a value."]}, "run_times": {"this_property": ["Our DFT code, r²SCAN+rVV10 single point with density of states (16 atoms, 75 k-points, 405-point k-mesh for the density of states): 64 s on 16 vCPUs (AMD EPYC)."]}}